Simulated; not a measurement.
{"material": "amorphous Ta₀.₉La₀.₁O₂.₄ on 4H-SiC", "family": "amorphous insulators on GaN and silicon carbide", "design": {"channel": "4H-SiC", "host": "Ta", "guest": "La", "share": 0.1, "nitrogen": 0}, "what": "one cell of amorphous Ta₀.₉La₀.₁O₂.₄", "formula": "La3Ta27O72", "method": "Quenched from the melt with the learned potential PET-MAD, which also gave the vibrations, and relaxed with its cell in r²SCAN (our DFT code). The gap with vibrations is from one snapshot, so its difference from the gap at rest is noisy. A gap is at Γ. It passes over one filled level for every 20 anions, and up to as many empty ones that are spread over fewer than ten atoms. The optical permittivity is from r²SCAN in VASP.", "check_against_measurements": {"summary": "Barriers for holes were compared with 18 photoemission values from three groups, mostly of simple oxides on GaN. A change of insulator within one group's values was 0.63 eV off, against 1.03 eV for predicting no change, but among the metal oxides alone it was hardly better than predicting no change. Barriers for electrons failed the same check (1.6 eV off, no better than no change), and oxynitrides, the interface's own dipole and the other properties are unchecked.", "properties": {"barrier for holes": {"bar": "missed, with an error in a change of 0.63 eV, where 0.5 was allowed and predicting no change gives 1.03", "least_change_taken_as_resolved": "0.65 eV"}}, "failed": {"barrier for electrons": "an error in a change of 1.63 eV, against a bar of 0.50 and 1.60 for predicting no change"}}, "known_limit": "Against 12 measured cases on GaN and SiC, ten of this method's conduction edges were within about 0.8 eV, as often high as low. MgO's was about 3 eV too low, and that of an oxide of Al and Ti 1.5 eV too high. So a change in the barrier for electrons between insulators was no better than predicting none.", "caveats": ["By our own rule, a cell is partly crystallised if its cations' strongest Bragg peak is over half a perfect crystal's. Glassy ones have 0.15 to 0.4 of it, and some lie between.", "The hybrid's gaps of these glasses can miss those of real films by about 2 eV either way. Silica's is 9.9 eV against a measured 8.9 (Afanas'ev and Stesmans, 2000), and MgO's barriers on GaN are 2.3 eV for holes and 0.1 for electrons, against a measured 1.2 and 2.8 (Supardan and colleagues, 2019)."], "quench_ps": 14.1, "partly_crystallised": false, "density_g_cm3": 6.761, "optical_permittivity_zz": 3.887, "gap_ev": {"r2scan": 4.005, "hse06": 5.079, "dielectric_dependent_pbe0": 5.917, "dielectric_dependent_pbe0_with_vibrations": 5.762}, "cations": {"La": {"anions_around": 8.0, "median_bond_angstrom": 2.567}, "Ta": {"anions_around": 5.481, "median_bond_angstrom": 1.956}}, "largest_force_left_ev_angstrom": 0.03, "structure_from_learned_potential": {"lattice_angstrom": [[11.617, 0.0, 0.0], [0.0, 11.617, 0.0], [0.0, 0.0, 11.617]], "sites_fractional": [["La", 0.9001, 0.819, 0.8388], ["O", 0.5321, 0.3118, 0.6498], ["Ta", 0.1177, 0.0751, 0.245], ["O", 0.6192, 0.989, 0.1107], ["Ta", 0.4054, 0.5891, 0.2702], ["O", 0.8449, 0.8501, 0.4785], ["O", 0.7154, 0.3645, 0.5127], ["Ta", 0.8589, 0.9889, 0.3957], ["O", 0.4585, 0.1963, 0.0131], ["O", 0.2339, 0.1462, 0.5758], ["O", 0.2297, 0.1425, 0.9138], ["Ta", 0.716, 0.8505, 0.1324], ["O", 0.2521, 0.6355, 0.2599], ["O", 0.1765, 0.4551, 0.6588], ["O", 0.6693, 0.5213, 0.986], ["Ta", 0.8507, 0.2014, 0.9049], ["Ta", 0.3087, 0.2744, 0.9676], ["Ta", 0.3896, 0.7689, 0.0357], ["La", 0.5314, 0.36, 0.4001], ["Ta", 0.0185, 0.4114, 0.646], ["O", 0.7274, 0.6867, 0.1797], ["O", 0.009, 0.7704, 0.6199], ["O", 0.1815, 0.4597, 0.3976], ["O", 0.8278, 0.2482, 0.7536], ["O", 0.062, 0.7301, 0.4005], ["O", 0.4581, 0.7442, 0.2849], ["O", 0.226, 0.8183, 0.6878], ["O", 0.0117, 0.2261, 0.9097], ["O", 0.0321, 0.6774, 0.1522], ["Ta", 0.2937, 0.5049, 0.5326], ["O", 0.3253, 0.2862, 0.7565], ["O", 0.6074, 0.2191, 0.266], ["Ta", 0.0842, 0.6188, 0.2841], ["Ta", 0.852, 0.4608, 0.4262], ["O", 0.9064, 0.0444, 0.9208], ["O", 0.392, 0.5092, 0.6643], ["O", 0.126, 0.2268, 0.3047], ["Ta", 0.6103, 0.6062, 0.1059], ["Ta", 0.3748, 0.2162, 0.6192], ["O", 0.8757, 0.6195, 0.9275], ["Ta", 0.0801, 0.0706, 0.9182], ["O", 0.1376, 0.9136, 0.9096], ["O", 0.2364, 0.7227, 0.0226], ["Ta", 0.8029, 0.4873, 0.8793], ["O", 0.483, 0.179, 0.4723], ["O", 0.7814, 0.3826, 0.2897], ["O", 0.9408, 0.351, 0.5077], ["O", 0.2654, 0.6085, 0.8409], ["O", 0.0709, 0.7071, 0.8471], ["Ta", 0.2077, 0.3674, 0.2607], ["O", 0.013, 0.9815, 0.3158], ["O", 0.7401, 0.1909, 0.0577], ["O", 0.1226, 0.4651, 0.1721], ["O", 0.7083, 0.0476, 0.4311], ["O", 0.2766, 0.8308, 0.4173], ["Ta", 0.3717, 0.8881, 0.3081], ["O", 0.4327, 0.6104, 0.0932], ["O", 0.3734, 0.8915, 0.1366], ["O", 0.9537, 0.5506, 0.5603], ["Ta", 0.7526, 0.2386, 0.2187], ["Ta", 0.1499, 0.7997, 0.5363], ["O", 0.0556, 0.0377, 0.7481], ["O", 0.4602, 0.0837, 0.6647], ["O", 0.7981, 0.7052, 0.6929], ["O", 0.1963, 0.3921, 0.9115], ["O", 0.8443, 0.3631, 0.9705], ["O", 0.0538, 0.2546, 0.6628], ["O", 0.9393, 0.0829, 0.5125], ["Ta", 0.3133, 0.4615, 0.8013], ["O", 0.8177, 0.8512, 0.0199], ["Ta", 0.5679, 0.0433, 0.5069], ["La", 0.0837, 0.5647, 0.9836], ["O", 0.9485, 0.4564, 0.7826], ["Ta", 0.586, 0.1017, 0.9992], ["O", 0.7083, 0.4421, 0.7521], ["Ta", 0.6883, 0.3038, 0.6594], ["O", 0.5657, 0.5197, 0.2388], ["O", 0.6715, 0.1317, 0.6361], ["O", 0.4218, 0.5495, 0.43], ["Ta", 0.2155, 0.7812, 0.8434], ["O", 0.1262, 0.9587, 0.5262], ["O", 0.7731, 0.6006, 0.4576], ["Ta", 0.6174, 0.0131, 0.7513], ["O", 0.7395, 0.9266, 0.7854], ["O", 0.5267, 0.9964, 0.8926], ["O", 0.2288, 0.6492, 0.5392], ["O", 0.5728, 0.7641, 0.0509], ["O", 0.3485, 0.3431, 0.5064], ["O", 0.0838, 0.0679, 0.0899], ["O", 0.2546, 0.2774, 0.1164], ["Ta", 0.8693, 0.7023, 0.5574], ["O", 0.364, 0.4153, 0.258], ["O", 0.4115, 0.4078, 0.9181], ["Ta", 0.0757, 0.0995, 0.6038], ["O", 0.6747, 0.1459, 0.8636], ["O", 0.5869, 0.9212, 0.6143], ["O", 0.8518, 0.1388, 0.285], ["O", 0.4878, 0.9625, 0.3851], ["O", 0.2606, 0.0161, 0.276], ["O", 0.9591, 0.5187, 0.3234], ["O", 0.7935, 0.9096, 0.2588], ["O", 0.3817, 0.8142, 0.8837]]}, "structure_after_r2scan": {"lattice_angstrom": [[11.622, 0.058, -0.187], [0.058, 11.773, -0.176], [-0.187, -0.176, 11.591]], "sites_fractional": [["La", 0.9015, 0.817, 0.8377], ["O", 0.5337, 0.3133, 0.6436], ["Ta", 0.1197, 0.0753, 0.2478], ["O", 0.6157, 0.9897, 0.1056], ["Ta", 0.4052, 0.5881, 0.2759], ["O", 0.8525, 0.8538, 0.4719], ["O", 0.715, 0.3696, 0.5133], ["Ta", 0.8619, 0.9904, 0.3917], ["O", 0.4579, 0.1916, 0.0027], ["O", 0.233, 0.1463, 0.5681], ["O", 0.2276, 0.1408, 0.9085], ["Ta", 0.7111, 0.851, 0.1276], ["O", 0.2502, 0.6318, 0.2613], ["O", 0.1772, 0.4573, 0.6568], ["O", 0.6683, 0.5232, 0.9894], ["Ta", 0.8486, 0.2038, 0.9105], ["Ta", 0.3079, 0.2727, 0.9606], ["Ta", 0.3821, 0.7647, 0.0454], ["La", 0.5292, 0.3577, 0.3984], ["Ta", 0.0189, 0.4124, 0.6519], ["O", 0.726, 0.6919, 0.1798], ["O", 0.0112, 0.7688, 0.6224], ["O", 0.1834, 0.463, 0.3927], ["O", 0.8261, 0.2527, 0.7605], ["O", 0.0601, 0.7226, 0.4049], ["O", 0.4538, 0.7416, 0.2924], ["O", 0.2267, 0.8126, 0.6947], ["O", 0.0106, 0.2261, 0.9271], ["O", 0.0277, 0.6656, 0.1557], ["Ta", 0.2932, 0.5046, 0.5342], ["O", 0.33, 0.2847, 0.7518], ["O", 0.6102, 0.2182, 0.2644], ["Ta", 0.0842, 0.6103, 0.288], ["Ta", 0.8534, 0.4621, 0.4282], ["O", 0.9066, 0.0473, 0.9206], ["O", 0.3933, 0.505, 0.6684], ["O", 0.1294, 0.2296, 0.2979], ["Ta", 0.6074, 0.6064, 0.1111], ["Ta", 0.3745, 0.2174, 0.611], ["O", 0.874, 0.6175, 0.9274], ["Ta", 0.0777, 0.0718, 0.9194], ["O", 0.124, 0.9087, 0.9058], ["O", 0.2278, 0.721, 0.0266], ["Ta", 0.8004, 0.485, 0.8856], ["O", 0.4802, 0.1793, 0.464], ["O", 0.7813, 0.3814, 0.2909], ["O", 0.9394, 0.3517, 0.513], ["O", 0.2694, 0.6062, 0.8461], ["O", 0.0697, 0.6984, 0.8435], ["Ta", 0.2102, 0.3658, 0.2555], ["O", 0.0153, 0.9851, 0.3158], ["O", 0.7408, 0.188, 0.0567], ["O", 0.1211, 0.4593, 0.1675], ["O", 0.7108, 0.0482, 0.4248], ["O", 0.2733, 0.8314, 0.4245], ["Ta", 0.3665, 0.8853, 0.3163], ["O", 0.4288, 0.6084, 0.0982], ["O", 0.3625, 0.8876, 0.1462], ["O", 0.9493, 0.5506, 0.5671], ["Ta", 0.7544, 0.2377, 0.2196], ["Ta", 0.1508, 0.7982, 0.5413], ["O", 0.0563, 0.0473, 0.7497], ["O", 0.4655, 0.0889, 0.6547], ["O", 0.7962, 0.718, 0.6818], ["O", 0.197, 0.3894, 0.9029], ["O", 0.8424, 0.3647, 0.9791], ["O", 0.0586, 0.2584, 0.6675], ["O", 0.9412, 0.0879, 0.512], ["Ta", 0.316, 0.4606, 0.8031], ["O", 0.8032, 0.8495, 0.0097], ["Ta", 0.5722, 0.049, 0.5011], ["La", 0.0828, 0.5612, 0.9817], ["O", 0.9489, 0.454, 0.79], ["Ta", 0.5872, 0.0998, 0.993], ["O", 0.7057, 0.4461, 0.7533], ["Ta", 0.6895, 0.3084, 0.6573], ["O", 0.5669, 0.5238, 0.2437], ["O", 0.676, 0.1376, 0.6308], ["O", 0.4219, 0.5466, 0.4347], ["Ta", 0.2096, 0.7784, 0.8489], ["O", 0.123, 0.9547, 0.5379], ["O", 0.7758, 0.6039, 0.4499], ["Ta", 0.627, 0.0179, 0.7432], ["O", 0.7552, 0.9393, 0.7724], ["O", 0.5376, 0.9926, 0.8796], ["O", 0.2337, 0.6491, 0.5404], ["O", 0.5638, 0.7621, 0.0578], ["O", 0.3451, 0.3423, 0.5015], ["O", 0.0946, 0.0622, 0.0904], ["O", 0.2592, 0.2792, 0.11], ["Ta", 0.8714, 0.7072, 0.551], ["O", 0.366, 0.4157, 0.2574], ["O", 0.4122, 0.4051, 0.9216], ["Ta", 0.0773, 0.103, 0.6052], ["O", 0.6748, 0.1487, 0.8613], ["O", 0.5935, 0.9277, 0.6039], ["O", 0.854, 0.1396, 0.2873], ["O", 0.4885, 0.9604, 0.3844], ["O", 0.2608, 0.0171, 0.289], ["O", 0.9623, 0.5103, 0.3276], ["O", 0.7971, 0.9135, 0.251], ["O", 0.3738, 0.8147, 0.8966]]}, "run_times": ["r²SCAN and HSE06 on the channel's crystal in our DFT code (8 atoms): 8 s on 16 vCPUs (Intel Xeon).", "melt, quench and vibrations of the glass with PET-MAD, 6 runs (102 atoms): 1,970 to 2,643 s each on 4 vCPUs (AMD EPYC).", "r²SCAN relaxation of the glass in our DFT code, 6 runs (102 atoms): 142 to 890 s each on 16 vCPUs (AMD EPYC, Intel Xeon).", "levels of the glass in our DFT code, once with HSE06 and twice with dielectric-dependent PBE0, 6 runs (102 atoms): 246 to 553 s each on 16 vCPUs (AMD EPYC).", "melt and quench of the insulator on the channel with PET-MAD, 10 runs (275 atoms): 1,286 to 1,705 s each on 16 vCPUs (AMD EPYC).", "r²SCAN relaxation of the stack in our DFT code, 10 runs (371 atoms): 244 to 424 s each on 16 vCPUs (AMD EPYC, Intel Xeon)."]}